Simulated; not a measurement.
{"formula": "Ag2GeO3", "space_group": "P2_12_12_1", "property": "point defect", "of": {"defect": "interstitial O"}, "method": {"name": "r²SCAN supercell at one k-point, searched from several starting structures in PBEsol, corrected for its size, and set against HSE06's band edges", "program": "VASP 6.6.1, with our DFT code for the band edges and the permittivity, and pydefect 0.10.1 for the correction", "known_error": "This sort of defect wasn't checked systematically, but donors' levels deeper than 0.1 eV were 0.4 eV from measured ones on average, and anion vacancies' 0.6 eV; formation energies were 0.5 eV off for Schottky and Frenkel pairs, nearly all in halides, and a like calculation of neutral oxygen vacancies was 0.8 eV off."}, "notes": ["Charges from 0 to −2 were calculated, in a supercell of 96 atoms whose images lie 11.6 Å apart. There, at one mean-value k-point, away from Γ, VASP relaxed nine defect structures with PBEsol, and then, with r²SCAN, the best at each charge that the defect held. A relaxation stops, often at its first step in the second functional, once it is predicted to gain under 4 meV more in the first or 8 meV in the second, and that gain is counted. One that runs out of steps may have up to 50 meV left. The size correction (after Kumagai and Oba) uses a static permittivity of 9.2 to 9.7 by axis, from our DFT code's perturbation theory with r²SCAN. That functional gives this crystal a direct gap of only 0.51 eV, so the permittivity is a rough one, from a coarse k-mesh that avoids the points of high symmetry.", "By these energies the crystal can't form from O₂ at 1000 K and 1 bar (−1.10 eV for O), so, of the growths that its competing phases allow, the one that needs the least of that gas is taken, whether or not it is the best. These energies put the crystal 15 meV per atom above its competing phases of other formulas, which is within the functional's error, so it is taken as level with them, which narrows the chemical potentials' range or fixes them. From its element at 0 K, whatever else that would form, it costs 0.38 eV less.", "Each charge's spin was chosen in PBEsol, at a k-point that splits degenerate levels, so a higher one may be the true one. Only its likeliest places were calculated, so a lower one may have been missed. Only the nearest neighbours are listed, so longer bonds may be left out.", "The remaining notes are on the crystal's structure and ground state.", "r²SCAN puts Cu's and Ag's filled d levels too high, so such a compound's gap is typically 0.8 to 1.5 eV too narrow, and can close."], "caution": "Some of these results are doubtful; see the notes after them.", "structure": {"cell": {"a": 4.655, "b": 6.985, "c": 10.569}, "sites": [["Ag", "4a", 0.0174, 0.1039, 0.2729], ["Ag", "4a", 0.0905, 0.1292, 0.6245], ["Ge", "4a", 0.019, 0.6319, 0.5646], ["O", "4a", 0.1516, 0.9154, 0.959], ["O", "4a", 0.1945, 0.6436, 0.7107], ["O", "4a", 0.2279, 0.3282, 0.9404]], "relaxed_in": "r²SCAN", "starting_structure": "a calculated one from the Materials Project"}, "values": {"host_band_gap_eV": 1.31, "stable_charges": null, "transition_levels": [{"charges": "0/-1", "above_valence_band_eV": null, "below_conduction_band_eV": null}], "formation_energy_with_fermi_level_at_valence_band_top_eV": {"0": null, "-1": 2.18, "-2": 3.99}, "formation_energy_with_fermi_level_in_mid_gap_eV": null, "growth_for_these_energies": {"chemical_potentials_from_elements_at_0_K_eV": {"O": -0.38}, "in_equilibrium_with": ["the phases into which the crystal would decompose, in its place", "solid GeO₂ from the Materials Project", "solid Ag₅GeO₄ from the Materials Project"]}, "unpaired_electrons": {"0": 0, "-1": 1}}, "ground_state": {"method": "r²SCAN", "program": "our DFT code", "energy_above_hull_meV_per_atom": 15, "magnetic_order": "none"}, "notes_on_the_results": {"notes": ["Aligned by the mean electrostatic potential, HSE06's valence-band top lies 0.71 eV below r²SCAN's, and its conduction-band bottom 0.19 eV above r²SCAN's, whose gap is 0.41 eV with the supercell's settings. Unless it is said below, a deep level stays put while those edges move, so its depth changes by that edge's shift.", "At a charge of −1, with one unpaired electron and 75% of the atoms' spin on one Ag and two O, it has 2 Ge at 1.95 to 2.00 Å and 2 Ag at 2.08 to 2.25 Å. At a charge of 0, it has 1 Ge at 1.93 Å and 2 Ag at 2.01 to 2.05 Å.", "The following capture's numbers are only for information, and aren't settled, since the energy of one of its two charges isn't. At a charge of −1 the defect can capture a hole from the valence-band top, which frees 0.71 eV. Its luminescence isn't settled, since with the atoms held the charge of 0 came out below its relaxed state, so these numbers are only for information. The relaxation is −0.10 eV within the cell, and 0.02 eV with the correction for its size, which would put the emission's peak at 0.69 eV.", "No run was made at a positive charge, since the search stops where PBEsol shows no level of the defect's own for more holes, so such a state isn't ruled out.", "At a charge of 0 the search missed a lower structure, that of the next charge, so its energy and levels aren't settled. That charge may be the lowest in mid-gap, so the energy there isn't settled.", "These numbers aren't settled, and are only for information. The charges that came out stable are 0 and −1. With the Fermi level at the valence-band top, the formation energy came out at 1.47 eV at a charge of 0. Counted from the valence-band top, the runs put the level (0/−1) at 0.71 eV. In mid-gap the formation energy came out at 1.47 eV."]}, "run_times": {"this_property": ["Our DFT code, r²SCAN single point (24 atoms, 36 k-points): 24 s on 4 vCPUs (AMD EPYC).", "Our DFT code, HSE06 single point with band energies (24 atoms, 64 k-points, bands at 1 k-point): 2.7 min on 32 vCPUs (AMD EPYC).", "Our DFT code, r²SCAN single point with band energies (24 atoms, 64 k-points, bands at 4 k-points): 1.7 min on 4 vCPUs (Intel Xeon).", "Our DFT code, r²SCAN DFPT permittivity and Born charges with their ground state (24 atoms, 30 k-points): 5.7 min on 16 vCPUs (AMD EPYC).", "Our DFT code, r²SCAN DFPT Γ-point phonons with their ground state (24 atoms, 30 k-points): 79 min on 16 vCPUs (AMD EPYC).", "pydefect, finite-size charge corrections, 7 runs: 2 s each on 4 vCPUs (AMD EPYC), summing to 14 s.", "Its runs, timed or not, include those on the perfect crystal, and any on an element, but not those behind its hull of competing phases."]}}